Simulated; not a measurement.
{"formula": "Sr2InNbO6", "space_group": "P2_1/c", "property": "point defect", "of": {"defect": "Nb vacancy"}, "method": {"name": "HSE06 supercell at one k-point, with the atoms held where r²SCAN left them after a search in PBEsol, and corrected for its size, with a higher spin's energy counted from its closed shell's by a second code", "program": "VASP 6.6.1, with our DFT code for the band gap and the permittivities, our DFT code for the energy of a higher spin against its closed shell, and pydefect 0.10.1 for the correction", "known_error": "This sort of defect wasn't checked systematically, but donors' levels deeper than 0.1 eV were 0.3 eV from measured ones on average, and anion vacancies' 0.5 eV; it binds localised holes less deeply than our study in r²SCAN, by up to 2 eV in the widest gaps. None of those checks against measurement had a state whose energy was counted from its closed shell's by a second code, as one is here."}, "notes": ["Charges from +3 to −5 were calculated, in a supercell of 80 atoms whose images lie 11.5 Å apart. There, at one mean-value k-point, away from Γ, VASP relaxed 82 defect structures with PBEsol, and then, with r²SCAN, the best at each charge that the defect held. A relaxation stops, often at its first step in the second functional, once it is predicted to gain under 4 meV more in the first or 8 meV in the second, and that gain is counted. One that runs out of steps may have up to 50 meV left. The size correction (after Kumagai and Oba) uses a static permittivity of 23 to 26 by axis.", "In such a compound of Nb, HSE06's gap may be too wide as well as too narrow, and the levels' depths err with it.", "The remaining notes are on the crystal's structure and ground state.", "In a wide-gap oxide of Ti, V, Nb, Ta, Mo or W, the gap in r²SCAN is typically 0 to 15% below the measured edge of absorption, by our tests."], "caution": "Some of these results are doubtful; see the notes after them.", "values": {"host_band_gap_eV": 5.28, "stable_charges": null, "transition_levels": [{"charges": "+3/+2", "above_valence_band_eV": 1.0, "below_conduction_band_eV": 4.28}, {"charges": "+2/-1", "above_valence_band_eV": null, "below_conduction_band_eV": null}, {"charges": "-1/-5", "above_valence_band_eV": null, "below_conduction_band_eV": null}]}, "structure": {"cell": {"a": 5.734, "b": 5.769, "c": 9.947, "beta": 125.29}, "sites": [["Sr", "4e", 0.2435, 0.0303, 0.7496], ["In", "2a", 0, 0, 0], ["Nb", "2d", 0.5, 0, 0.5], ["O", "4e", 0.1909, 0.206, 0.4646], ["O", "4e", 0.2579, 0.7257, 0.4623], ["O", "4e", 0.33, 0.0162, 0.2605]], "relaxed_in": "r²SCAN", "starting_structure": "a measured one from the Crystallography Open Database"}, "ground_state": {"method": "r²SCAN", "program": "our DFT code", "energy_above_hull_meV_per_atom": 0, "magnetic_order": "none"}, "notes_on_the_results": {"notes": ["VASP then ran HSE06 on ten of the defect's structures and on the perfect cell, with the atoms held. Those are the states that were stable in r²SCAN or might become so, and the hybrid hasn't tested any other charge. The valence-band top is the perfect cell's highest level, moved by r²SCAN's step from its k-point to the true top, and the gap of 5.3 eV is HSE06's by our DFT code.", "The study in r²SCAN has these doubts. The closed shell at a charge of +1 came out unstable beside a stable open one, from whose structure it wasn't started. So a lower form or spin of it may have been missed, and its energy and levels aren't settled. By this method a hole also traps itself in the perfect crystal, by 0.59 eV, so no more than the rest of its depth binds it to the defect. The hybrid ran only on its structures, so a level beside a charge of +1 isn't settled here either.", "A hybrid can put a charge's structures and spins in another order than r²SCAN does, and tends to favour bonds between anions. So any other one that r²SCAN had relaxed was to be repeated too, if by r²SCAN's differences of energy it would come within 0.2 eV of being stable in HSE06, or within 0.8 eV where it has more such bonds than r²SCAN's choice. That added one run, at a charge of +2, but that changes none of the stable states.", "As the Fermi level rises through the gap, the defect's charge seems to go from +3 to +2, then −1, then −5. (+3/+2) lies 1.00 eV above the valence-band top and 4.28 eV below the conduction-band bottom. (+2/−1) isn't settled, and came out 1.77 eV above the valence-band top and 3.50 eV below the conduction-band bottom. It takes more than one electron at once (negative U), and there the charge +1 lies 0.13 eV higher and 0 lies 0.33 eV higher.", "At a charge of −5, its 6 nearest O (at first 1.99 Å away) move about 0.2 Å outwards. At a charge of −1, one O atom nearby moves 1.7 Å, and then has 2 O at 1.45 to 1.49 Å. At a charge of +2, with one unpaired electron and 84% of the atoms' spin on two O, one O atom nearby moves 1.7 Å, and then has 2 O at 1.47 Å, while one other O atom moves 1.5 Å, and 5 atoms have between them formed 3 O–O bonds of 1.42 to 1.48 Å. At a charge of +3, with two unpaired electrons and 81% of the atoms' spin on four O, one O atom nearby moves 1.5 Å, and then has 2 O at 1.38 to 1.43 Å, while one other O atom moves 1.4 Å, and 5 atoms have between them formed 3 O–O bonds of 1.31 to 1.43 Å.", "Where a closed shell's last filled and first empty orbitals lay close in energy and were at least partly localised, our DFT code relaxed it in r²SCAN both without spin and as a triplet. For the charge of +3, where they lay 0.40 eV apart, the triplet was then relaxed in VASP too, and there it lies 0.26 eV lower than the closed shell, and so takes its place. Our DFT code then ran HSE06 on both spins, each held at its own structure in r²SCAN. The higher spin's energy is VASP's for the closed shell plus our DFT code's difference, and its atoms' spins are our DFT code's, by Hirshfeld's partition. In HSE06 the triplet at +3 is 0.50 eV lower than the closed shell, and takes its place. No state with opposed spins and no net moment was sought.", "At a charge of −2, HSE06 leaves a force of 1.3 eV/Å, net of any in the perfect cell, on an atom of a localised state that misses being stable by 0.30 eV, so that state might gain up to some tenths of an eV by relaxing.", "At a charge of −3 or above, the vacancy's holes can bond the anions around it in many ways. So further starting structures brought those anions together, or moved one towards the empty site. The most promising new structures, if any, were also relaxed in r²SCAN, and count where it finds them clearly lower. A still lower one isn't ruled out. At a charge of −5 the correction for the cell's size is 3.3 eV. It takes the charge as a point, and hasn't been tested here at so high a charge, so what rests on that state is less sure than usual.", "Each charge's spin was chosen at a k-point that splits degenerate levels, and in PBEsol unless another came close there or a triplet was run as above, so a higher one may be the true one. Only the nearest neighbours are listed, so longer bonds may be left out.", "Separate calculations, on this crystal or similar ones, suggest that, at a charge of −2, −3, −4 or −5, the vacancy may have a lower structure than this search found, in which an atom of another element has left its own site for the empty one. So the values that this is estimated to change most aren't given, and others may be off by some tenths of an eV. The other values and notes are for the structures that were found, which may persist behind a barrier that wasn't calculated.", "The remaining notes are on the crystal's structure and ground state.", "Learned potentials relaxed some other structures of this formula and put them higher, and DFT didn't calculate them, so one may still be lower."]}, "run_times": {"this_property": ["Our DFT code, r²SCAN single point (20 atoms, 36 k-points): 15 s on 4 vCPUs (AMD EPYC).", "Our DFT code, HSE06 single point with band energies (20 atoms, 24 k-points, bands at 5 k-points): 77 s on 16 vCPUs (AMD EPYC).", "Our DFT code, r²SCAN single point with band energies (20 atoms, 64 k-points, bands at 4 k-points): 15 s on 4 vCPUs (AMD EPYC).", "Our DFT code, r²SCAN DFPT Γ-point phonons, permittivity and Born charges with their ground state (20 atoms, 36 k-points, further k-points of its own for the field's response): 1.8 min on 16 vCPUs (Intel Xeon).", "pydefect, finite-size charge corrections, 114 runs: 2 to 4 s each on 4 vCPUs, summing to 4.5 min.", "Our DFT code, r²SCAN relaxation of a supercell's atoms, to compare its spins, 2 runs (79 atoms, 1 k-point): 76 s (5 steps) and 4.0 min (spin-polarised, 6 steps) on 4 vCPUs (Intel Xeon).", "Our DFT code, HSE06 single point of a supercell, to compare its spins, 2 runs (79 atoms, 1 k-point): 12 min and 28 min (spin-polarised) on 4 vCPUs (Intel Xeon).", "Its runs, timed or not, include those on the perfect crystal, and the semilocal search for the defect's structures."]}}